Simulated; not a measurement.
{"formula": "NaCr2Cl6", "space_group": "C2/m", "property": "refractive index and optical absorption", "method": {"name": "r²SCAN+U by independent particles, moved to HSE06's gap, without excitons, local fields, phonons or spin–orbit coupling", "program": "dft", "known_error": "We have no test on magnets, and in our tests on 54 other crystals with direct gaps over 1.2 eV, it missed the refractive index measured below the gap by 3% on average."}, "notes": ["HSE06 can hold up moments and open a false gap in a compound that is really a metal, as many with one d electron or a mixed valence are.", "The onsets share the error of HSE06's gap. In our tests on 44 magnetic insulators of 3d metals, HSE06 missed the measured gap, mostly an edge of absorption, by 0.7 eV on average, and was usually too wide.", "Coordinates of k are in the reciprocal axes of the conventional cell.", "The remaining notes are on the crystal's structure and ground state.", "In our tests on five chlorides and bromides, the gap in r²SCAN with a U was up to 1.5 eV too narrow.", "r²SCAN+U can choose the wrong magnetic order, or give one to a crystal that really has none.", "With a U, an order of the d orbitals can distort a crystal far more than it really does."], "caution": "Some of these results are doubtful; see the notes after them.", "structure": {"cell": {"a": 6.178, "b": 11.111, "c": 6.081, "beta": 90.36}, "sites": [["Na", "2a", 0, 0, 0], ["Cr", "4h", 0, 0.3302, 0.5], ["Cl", "4i", 0.3555, 0, 0.7157], ["Cl", "8j", 0.1878, 0.1816, 0.272]], "relaxed_in": "r²SCAN+U (U = 1 eV on Cr)", "starting_structure": "a calculated one from the Alexandria database"}, "values": {"refractive_index_at_long_wavelengths": 2.68, "electronic_permittivity": 7.19, "refractive_index_at_589_nm": 1.88, "refractive_index_at_589_nm_by_polarisation": {"along b": 1.73, "nearly perpendicular to the ab plane": 1.91, "at 5° from a": 2.0}, "birefringence_at_long_wavelengths": 1.852, "birefringence_at_589_nm": 0.275, "abbe_number": null, "onset_of_direct_absorption_at_1_per_μm_eV": 0.56, "onset_above_band_gap_eV": 0.14, "onset_of_direct_absorption_at_10_per_μm_eV": 0.57, "direct_absorption_at_589_nm_per_μm": 0, "efficiency_of_an_ideal_solar_cell_0.5_μm_thick_by_direct_absorption_percent": 3.7}, "ground_state": {"method": "r²SCAN+U", "program": "dft", "energy_above_hull_meV_per_atom": 25, "magnetic_order": "ferromagnetic", "kind_of_order_is_decided_in_this_method": false}, "notes_on_the_results": {"notes": ["Every transition is moved up by 0.38 eV, which makes the least direct gap 0.56 eV, as in HSE06. The band gap in HSE06 is 0.42 eV, and without phonons nothing is absorbed between the two.", "The transition across r²SCAN+U's least direct gap, at the zone-boundary point k = (0.5, 0.5, −0.5), is weak: its Kane energy 2|p|²/m is 0.03 eV, as a mean over polarisations. No transition at that point up to 3.0 eV higher has a mean Kane energy of 1 eV. But absorption is strong just above that gap, so the transition across the least direct gap doesn't describe the edge.", "Some polarisation reaches 1 per μm at 0.56 eV, but from 1.50 to 2.42 eV none does, and only at 3.13 eV do they all. The first polarisation lies along b and the last at 16° from c, 90° apart. In between, the strongest absorption falls back to 0.00 per μm, at 1.71 eV.", "Up to 8 eV, the mean ε₂, smoothed by 0.1 eV, has 5 peaks, of which the lowest in energy and the most prominent are 13 at 0.6 eV, 1.7 at 3.8 eV, 1.7 at 5.0 eV and 3.4 at 6.7 eV.", "The mean index rises by 0.1465 from 656 to 486 nm, for an Abbe number of 6.0, which doesn't count, since the crystal absorbs at or near those wavelengths.", "Sunlight (AM1.5G) offers 66.8 mA/cm² above the band gap of 0.42 eV, of which a film 500 nm thick on a mirror, with no reflection at its front, absorbs 27.2 by direct transitions. With only the radiative loss of a perfect absorber with that gap, a film's efficiency would be 3.7%. That is as uncertain as the absorption near the edge.", "The shift exceeds the gap that it corrects, so the strength of the absorption near the edge is uncertain. Where that absorption is strong, the index is uncertain too, even at long wavelengths. In a magnet one shift for all transitions is crude, and those within an ion's own shell, which colour many such crystals, are missing.", "A weaker band lies below the main absorption, and the onset at 1 per μm may be either's.", "The remaining notes are on the crystal's structure and ground state.", "The crystal's relaxation began in space group P-31m with 9 atoms in the primitive cell, and didn't keep that symmetry.", "The magnetic order is undecided, since the lowest states are too close to rank with confidence."]}, "run_times": {"this_property": ["HSE06 single point with band energies, 3 runs (9 atoms, 32 k-points, spin-polarised): from 31 s (bands at 5 k-points) to 59 s (bands at 7 k-points) on 16 vCPUs (Intel Xeon), summing to 2.1 min.", "PBEsol+U single point, 2 runs (9 atoms, 20 k-points, spin-polarised): 9 to 11 s each on 4 vCPUs (Intel Xeon).", "PBEsol+U search for the lowest filling of the orbitals (9 atoms, 20 k-points, spin-polarised, light settings): 45 s on 4 vCPUs (Intel Xeon).", "r²SCAN+U single point with independent-particle optics (9 atoms, 432 k-points, 93 bands, k·p interpolation between the k-points, spin-polarised): 91 s on 16 vCPUs (Intel Xeon).", "r²SCAN+U single point with independent-particle optics (9 atoms, 432 k-points, 1 k-point for the optics, 22 empty bands, spin-polarised): 43 s on 16 vCPUs (Intel Xeon).", "Together these used 74 vCPU-minutes."]}}